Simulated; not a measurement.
{"formula": "Ga2PuBr5", "space_group": "Fmmm", "property": "relaxed structure and formation energy", "method": {"name": "r²SCAN+rVV10", "program": "dft", "known_error": "On compounds of Pa to Cm in our tests, with or without rVV10, it missed over 50 measured formation enthalpies by 0.07 to 0.08 eV per atom and 147 volumes by 2.2% on average."}, "notes": ["A learned potential took the relaxation's first steps, and DFT finished it. No distortion of lower symmetry was looked for, except any that an order of spins or orbitals brings, so the crystal may be unstable against one.", "The hull is built from a list of measured and predicted phases of these elements, in the same method. Most of those were relaxed by a learned potential and then loosely by DFT, which in a few left the potential's cell as it was.", "In our tests the cohesive energies of Th to Cm missed by up to 1 eV per atom.", "The density takes Pu's mass number as 244.", "A label such as Br1 counts that element's sites, in the structure's order.", "Our list of phases has no other structure of this formula, so none was compared.", "A partly filled 5f shell has several states in r²SCAN, and a calculation can end in one that is up to 0.1 eV per atom above the lowest, with another gap and another ranking of the magnetic orders. In our tests, r²SCAN's volumes for metals with moments on plutonium ran from 6% too small to 10% too large.", "The moments on plutonium are the spins alone, without the orbital moment, which opposes the spin and is usually as large or larger. The real moments on plutonium, and their order, may be quite different, and in many such metals they vanish. With five 5f electrons plutonium's real moment is about 1 μB at most, and with six it is zero, so a larger spin here doesn't mean a larger real moment.", "Plutonium has no stable isotope, so this crystal is radioactive.", "Without a U, r²SCAN+rVV10 can turn an insulating oxide or halide with moments into a metal.", "r²SCAN+rVV10 can give a metal moments that are too large, or that the real one lacks, and can choose the wrong order."], "caution": "Some of these results are doubtful; see the notes after them.", "values": {"formation_energy_eV_per_atom": -1.147, "energy_above_hull_meV_per_atom": 135, "cohesive_energy_eV_per_atom": 3.29, "band_gap_eV": 0.0, "states_at_fermi_level_per_eV_per_atom": 0.016, "unenhanced_sommerfeld_coefficient_mJ_per_K2_per_mol_of_atoms": 0.04, "density_g_per_cm3": 4.47, "volume_Å3_per_atom": 36.38, "magnetic_order": "antiferromagnetic", "kind_of_order_is_decided_in_this_method": true, "net_moment_μB_per_formula_unit": 0.0, "formation_energy_with_spin_orbit_eV_per_atom": -1.131, "band_gap_with_spin_orbit_eV": 0.0, "states_at_fermi_level_with_spin_orbit_per_eV_per_atom": null, "dimensions_of_bonding": 2, "is_polar": false, "nearest_neighbours_Å": {"Ga–Br": 2.57, "Pu–Br": 2.79}, "neighbours": {"Ga": "2 Br at 2.57 Å (95° apart) and 2 Ga at 2.83 Å", "Pu": "6 Br (2 at 2.79 and 4 at 2.87 Å) [PuBr₆ octahedron, angles 83 to 97°]", "Br1": "2 Pu at 2.79 Å (180° apart)", "Br2": "1 Ga at 2.57 Å and 1 Pu at 2.87 Å"}, "shortest_distances_of_other_pairs_Å": {"Ga–Pu": 3.89}, "lowest_mixture_of_other_formulas": [{"formula": "PuBr3", "space_group": "C2/m", "share_of_atoms": 0.5, "formation_energy_eV_per_atom": -1.936, "structure_is_from": "the Materials Project"}, {"formula": "GaBr2", "space_group": "C2/m", "share_of_atoms": 0.375, "formation_energy_eV_per_atom": -0.838, "structure_is_from": "Alexandria"}, {"formula": "Ga", "share_of_atoms": 0.125}], "energy_above_that_mixture_meV_per_atom": 135}, "structure": {"cell": {"a": 5.572, "b": 12.585, "c": 16.601}, "sites": [["Ga", "8i", 0, 0, 0.2343], ["Pu", "4a", 0, 0, 0], ["Br", "4b", 0, 0, 0.5], ["Br", "16m", 0, 0.151, 0.1296]], "relaxed_in": "r²SCAN+rVV10", "before_relaxation": {"source": "a calculated one from the Alexandria database", "space_group": "Fmmm", "cell": {"a": 5.624, "b": 14.063, "c": 17.205}, "sites": [["Ga", "8i", 0, 0, 0.2307], ["Pu", "4a", 0, 0, 0], ["Br", "4b", 0, 0, 0.5], ["Br", "16m", 0, 0.1354, 0.1251]]}}, "notes_on_the_results": {"notes": ["The values with spin–orbit coupling rest on a further run, with no atom moved and the spins started along c. All the others leave it out. With Pa to Cm we haven't tested the coupling's effect on the formation energy against measurement, and it can differ much between functionals and between programs. The states vary steeply with energy near the Fermi level, so their average can be far from the density at that level itself.", "The states at the Fermi level are averaged over about 0.1 eV. The mesh of k-points doesn't resolve so few, so they and the Sommerfeld coefficient are only rough.", "Through its 6 Br, Pu shares corners with 2 Pu (Pu–Br–Pu 180°). That count leaves out Ga.", "The strongest bonds, judged by their lengths, form layers, and the shortest contact between those is Br–Br at 3.74 Å.", "The formation energy is relative to α-Ga, distorted δ-Pu (not its usual form, antiferromagnetic in r²SCAN+rVV10, unlike the real metal) and solid Br₂.", "Any gap is under 0.05 eV, as the valence and conduction bands touch or nearly do. DFT can miss strong correlation in the 5f bands of plutonium, so the real states at the Fermi level may be quite different.", "With spin–orbit coupling it has no gap, as the valence and conduction bands touch. Without it there is none, as they overlap by at least 0.02 eV."]}, "run_times": {"relaxation_and_ground_state": ["The learned potential PET-OMat, first guess at the structure, which DFT may not use (8 atoms): 9 s on 4 vCPUs (Intel Xeon).", "r²SCAN+rVV10 single point, 8 runs (8 atoms, spin-polarised): from 42 s (75 k-points, light settings) to 61 s (24 k-points) on 4 vCPUs (Intel Xeon), summing to 6.8 min.", "r²SCAN+rVV10 single point, 8 runs (16 atoms, spin-polarised, light settings): from 35 s (30 k-points) to 86 s (48 k-points) on 16 vCPUs (Intel Xeon), summing to 6.5 min.", "r²SCAN+rVV10 relaxation, 5 runs (8 atoms, spin-polarised): from 1.7 min (75 k-points, 9 steps) to 4.4 min (75 k-points, 21 steps) on 16 vCPUs (Intel Xeon), summing to 13 min.", "r²SCAN+rVV10 relaxation (16 atoms, 192 k-points, spin-polarised, 6 steps): 18 min on 32 vCPUs (Intel Xeon).", "r²SCAN+rVV10 relaxation, with its SCF unconverged (16 atoms, 192 k-points, spin-polarised, 2 steps): 12 min on 16 vCPUs (Intel Xeon).", "r²SCAN+rVV10 single point with band energies, 2 runs (16 atoms, 192 k-points, spin-polarised): 12 min (bands at 259 k-points) and 12 min (bands at 21 k-points) on 16 vCPUs (Intel Xeon).", "r²SCAN+rVV10 single point with density of states (16 atoms, 45 k-points, 360-point k-mesh for the density of states, spin-polarised): 4.2 min on 16 vCPUs (Intel Xeon).", "r²SCAN+rVV10+SOC single point with density of states (16 atoms, 45 k-points, 360-point k-mesh for the density of states): 40 min on 16 vCPUs (Intel Xeon).", "r²SCAN+rVV10+SOC single point with band energies (16 atoms, 45 k-points, bands at 13 k-points): 31 min on 16 vCPUs (Intel Xeon).", "Together these used 45 vCPU-hours."]}}